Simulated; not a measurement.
{"formula": "La2Y3Mg2", "space_group": "Cmmm", "property": "altermagnetism and spin splitting", "method": {"name": "r²SCAN", "program": "dft", "known_error": "Its classing of a given order agreed with a second analysis for all 137 antiferromagnets in our tests, so it is as sure as the calculated order and structure."}, "notes": ["The remaining notes are on the crystal's structure and ground state.", "r²SCAN can give a metal moments that are too large, or that the real one lacks, and can choose the wrong order."], "structure": {"cell": {"a": 3.846, "b": 30.233, "c": 3.81}, "sites": [["La", "4i", 0, 0.2069, 0], ["Y", "2c", 0.5, 0, 0.5], ["Y", "4i", 0, 0.0767, 0], ["Mg", "4j", 0, 0.3633, 0.5]], "relaxed_in": "r²SCAN", "starting_structure": "a calculated one from the Alexandria database"}, "values": {"is_altermagnet": false, "largest_spin_moment_within_a_sphere_μB": 0.28}, "ground_state": {"method": "r²SCAN", "program": "dft", "energy_above_hull_meV_per_atom": 64, "magnetic_order": "antiferromagnetic"}, "notes_on_the_results": {"notes": ["In the calculated order, spins are parallel out to 3.85 Å, and opposed in all of the Y2–Y2 pairs at 4.64 Å and in none at 5.41 Å. An element's sites are numbered as they come in the structure. The real crystal's pattern can be another.", "It isn't an altermagnet, since an inversion takes one spin's atoms to the other's, which makes the two spins' bands the same at every k-point. None of the orders that were searched is one."]}}